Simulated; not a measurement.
{"formula": "AlF3", "space_group": "R-3c", "property": "shifts of the vibrations at Γ with pressure", "method": {"name": "harmonic modes at Γ, from force constants by perturbation theory in r²SCAN, in cells with 2% less and more volume, with the shape and atoms relaxed", "program": "The DFT code, with our own scripts for the modes and their slopes", "known_error": "In our tests on 14 insulators without moments, half of 62 measured slopes, all under 10 cm⁻¹ per GPa, were met within 0.4, and nine in ten within 1.1."}, "notes": ["A Grüneisen parameter is −d ln ν/d ln V, and a slope is that times the frequency over the bulk modulus, both at zero pressure and 0 K.", "In our tests, two codes' Grüneisen parameters differed by up to 0.15 for lines above 170 cm⁻¹, and mostly by up to 0.4 for those from 90 to 150, and none under 90 was compared. For a line near 90 cm⁻¹ that pressure softens fast, they were −5.9 and −4.4.", "Polar modes are taken at their transverse frequencies.", "The remaining notes are on the crystal's structure and ground state.", "The gap of a halide in r²SCAN is typically 25 to 35% too narrow, by our tests."], "values": {"highest_mode_slope_cm-1_per_GPa": -0.4, "highest_mode_gruneisen_parameter": -0.02, "least_gruneisen_parameter_of_modes_from_50_cm-1": -0.02, "modes": [{"frequency_cm-1": 120, "symmetry": "Eg", "allowed_in": "Raman", "gruneisen_parameter": 6.0, "slope_cm-1_per_GPa": 18.8, "kinetic_energy_and_motion": "F 100%"}, {"frequency_cm-1": 188, "symmetry": "A1g", "allowed_in": "Raman", "gruneisen_parameter": 4.95, "slope_cm-1_per_GPa": 24.3, "kinetic_energy_and_motion": "F 100%"}, {"frequency_cm-1": 335, "symmetry": "A2u", "allowed_in": "infrared", "gruneisen_parameter": 0.14, "slope_cm-1_per_GPa": 1.2, "kinetic_energy_and_motion": "F 57%, Al 43%"}, {"frequency_cm-1": 347, "symmetry": "Eu", "allowed_in": "infrared", "gruneisen_parameter": 0.35, "slope_cm-1_per_GPa": 3.2, "kinetic_energy_and_motion": "F 51%, Al 49%"}, {"frequency_cm-1": 382, "symmetry": "Eg", "allowed_in": "Raman", "gruneisen_parameter": 0.65, "slope_cm-1_per_GPa": 6.5, "kinetic_energy_and_motion": "F 100%"}, {"frequency_cm-1": 480, "symmetry": "Eg", "allowed_in": "Raman", "gruneisen_parameter": 0.41, "slope_cm-1_per_GPa": 5.2, "kinetic_energy_and_motion": "F 100%; stretches Al–F"}, {"frequency_cm-1": 545, "symmetry": "Eu", "allowed_in": "infrared", "gruneisen_parameter": 0.22, "slope_cm-1_per_GPa": 3.2, "kinetic_energy_and_motion": "Al 95%; stretches Al–F"}, {"frequency_cm-1": 645, "symmetry": "A2u", "allowed_in": "infrared", "gruneisen_parameter": 0.28, "slope_cm-1_per_GPa": 4.7, "kinetic_energy_and_motion": "F 75%, Al 25%; stretches Al–F"}, {"frequency_cm-1": 651, "symmetry": "Eu", "allowed_in": "infrared", "gruneisen_parameter": 0.32, "slope_cm-1_per_GPa": 5.4, "kinetic_energy_and_motion": "F 77%, Al 23%; stretches Al–F"}, {"frequency_cm-1": 700, "symmetry": "A2g", "allowed_in": "neither Raman nor infrared", "gruneisen_parameter": -0.02, "slope_cm-1_per_GPa": -0.4, "kinetic_energy_and_motion": "F 100%; stretches Al–F"}], "other_modes_as_cm-1_and_gruneisen_parameter": [[242, 0.47], [272, 1.35], [368, 0.51], [554, 0.47]], "bulk_modulus_GPa": 38, "percent_change_of_axes_for_1_percent_of_volume": {"a": 0.49, "c": 0.02}}, "measured": ["Measured: bulk modulus 53.06 GPa (powder, 295 K, diamond-anvil X-ray diffraction)."], "structure": {"cell": {"a": 4.883, "c": 12.482}, "sites": [["Al", "6b", 0, 0, 0], ["F", "18e", 0.4134, 0, 0.25]], "relaxed_in": "r²SCAN", "starting_structure": "a measured one from the Crystallography Open Database"}, "ground_state": {"method": "r²SCAN", "program": "dft", "energy_above_hull_meV_per_atom": 0, "magnetic_order": "none"}, "notes_on_the_results": {"notes": ["A separate calculation of its harmonic spectrum, by frozen waves, found no imaginary mode at its own wavevectors."]}, "run_times": {"this_property": ["r²SCAN relaxation in a fixed cell, 5 runs (8 atoms, 432 k-points): from 4 s (1 step) to 22 s (4 steps) on 4 vCPUs (AMD EPYC), summing to 63 s.", "r²SCAN DFPT Γ-point phonons with their ground state, 3 runs (8 atoms, 5×5×5 k-mesh): 10 to 20 s each on 16 vCPUs, summing to 49 s.", "Together these used 17 vCPU-minutes."]}}